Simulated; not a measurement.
{"formula": "Ni2IrAu", "space_group": "P4/mmm", "property": "orbital make-up of the electronic states", "method": {"name": "r²SCAN, with Löwdin's projections of the states", "program": "our DFT code", "known_error": "In our tests on 61 crystals, our DFT code and VASP agreed within 0.05 eV on a centre and 1 point on a share nine times in ten, but another choice of orbitals often changes a share by 10 to 60% of itself, and typically moves a centre by 0.1 eV, or by 0.3 for an early metal's d and 0.7 for a metal's p."}, "notes": ["Our DFT code projects the states on free atoms' orbitals, made orthogonal by Löwdin's method, and our own script averages over energy, so counts and shares are approximate.", "A shell's centre is the mean energy of the middle 80% of its filled states, over all its element's atoms, and its marks are the means around their 10% and 90% points. Its count includes its share of the bonds, so a formally empty shell has one too.", "Energies are from the Fermi level, and states are counted down to −12 eV. A shell may have gaps between its marks, so its centre is a mean and needn't be a level. Weight in a distant band can pull a mark far out, and the centre too.", "Densities of states are of both spins, and are converged to about 5%, except beside narrow peaks and in dips. Those at the Fermi level are averaged over about 0.1 eV, so beside a steep edge they take in its tail.", "The rest of the states lies in shells that aren't named, such as most elements' outer s, or in no orbital, as between the atoms. Most metals' empty p shells aren't projected on, so their neighbours' counts and shares take in part of that weight.", "These states are calculated without spin–orbit coupling, which would split Au 5d and Ir 5d.", "The remaining notes are on the crystal's structure and ground state.", "r²SCAN can give a metal moments that are too large, or that the real one lacks, and can choose the wrong order."], "caution": "The crystal's structure or ground state is in some doubt; see the notes after the results.", "values": {"filled_shells": {"Ni 3d": {"electrons_per_atom": 8.8, "centre_eV": -1.84, "lower_mark_eV": -4.2, "upper_mark_eV": -0.5}, "Ir 5d": {"electrons_per_atom": 8.0, "centre_eV": -3.49, "lower_mark_eV": -5.9, "upper_mark_eV": -0.6}, "Au 5d": {"electrons_per_atom": 9.7, "centre_eV": -4.8, "lower_mark_eV": -6.7, "upper_mark_eV": -2.2}}, "states_at_the_fermi_level_per_eV_per_atom": 0.92, "mean_states_per_eV_per_atom_in_ranges_from_the_fermi_level": {"−1.5 to 0 eV": 1.64, "−0.3 to 0 eV": 1.32, "0 to 0.3 eV": 0.78, "0 to 1.5 eV": 0.63}, "shares_at_the_fermi_level_percent": {"Ni 3d": 53, "Ir 5d": 34, "Au 5d": 4, "the rest": 9}, "states_at_the_fermi_level_per_eV_per_atom_of_its_element": {"Ni 3d": 0.97, "Ir 5d": 1.26, "Au 5d": 0.14}}, "structure": {"cell": {"a": 2.71, "c": 7.242}, "sites": [["Ni", "2g", 0, 0, 0.2345], ["Ir", "1c", 0.5, 0.5, 0], ["Au", "1d", 0.5, 0.5, 0.5]], "relaxed_in": "r²SCAN", "starting_structure": "a calculated one from the Alexandria database"}, "ground_state": {"method": "r²SCAN", "program": "our DFT code", "energy_above_hull_meV_per_atom": 88, "magnetic_order": "antiferromagnetic", "kind_of_order_is_decided_in_this_method": false}, "notes_on_the_results": {"notes": ["Within 1.5 eV of the Fermi level the density of states, per eV and atom and averaged over about 0.1 eV, is highest (2.21) at the lower end of that range. Within 1.5 eV of the Fermi level it is lowest (0.27) at the upper end of that range.", "The remaining notes are on the crystal's structure and ground state.", "The magnetic order is undecided, since the lowest states are too close to rank with confidence."]}, "run_times": {"this_property": ["Our DFT code, r²SCAN single point with density of states (8 atoms, 507 k-points, 2,880-point k-mesh for the density of states, spin-polarised): 23 s on 16 vCPUs (Intel Xeon)."]}}